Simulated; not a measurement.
{"formula": "K3Ce2NpSe6", "space_group": "C2/m", "property": "electric field gradients and quadrupole couplings", "method": {"name": "r²SCAN+rVV10", "program": "dft", "known_error": "In our tests on 74 crystals, none a known magnet or with a U, 83 quadrupole couplings lay typically 10% from the measured ones, but small ones can be far off, and in four salts with nearly degenerate d orbitals Fe's Mössbauer splittings were mostly 1.6 to 3 times too large."}, "notes": ["The gradients are for atoms at rest. Vzz is the tensor's principal value of largest size. A coupling is the size of eQVzz/h, for the isotope's tabulated quadrupole moment Q (Stone, IAEA, INDC(NDS)-0833, 2021). A site's number counts its element's sites in the structure's order.", "Spin–orbit coupling is left out, which can move the gradients at and beside Ce and Np. In our tests it moved some heavy elements' by next to nothing, and Bi's in Bi₂Se₃ by over half.", "The gradients are those of the magnetic state, whose order, uneven filling of the orbitals or slight distortion can give a site a gradient or an asymmetry that the structure's symmetry forbids. Where it makes a site's atoms differ, the largest is given. An NQR line leaves out the hyperfine field of that order, which would split it.", "The remaining notes are on the crystal's structure and ground state.", "r²SCAN leaves the 4f electron of trivalent Ce at the Fermi level, which can make an insulator a metal. A partly filled 4f shell has several states in r²SCAN, and a calculation can end in one that is up to 0.1 eV per atom above the lowest.", "A partly filled 5f shell has several states in r²SCAN, and a calculation can end in one that is up to 0.1 eV per atom above the lowest, with another gap and another ranking of the magnetic orders.", "The ground state's moments on neptunium are the spins alone, without the orbital moments that spin–orbit coupling brings. The real moments on neptunium, and their order, may be quite different, or they may vanish.", "r²SCAN puts the filled 5f levels of neptunium too high and the empty ones too low, so the real gap may be much wider than r²SCAN's.", "r²SCAN+rVV10 can choose the wrong magnetic order, or give one to a crystal that really has none."], "caution": "The crystal's structure or ground state is in some doubt; see the notes after the results.", "values": {"sites": {"K1": {"Vzz_1e21_V_per_m2": -1.06, "asymmetry": 0.12, "Vzz_axis": "at 47° to its shortest bond (to Se)", "isotope": "39K", "quadrupole_coupling_size_MHz": 1.55, "highest_NQR_line_MHz": 0.776}, "K2": {"Vzz_1e21_V_per_m2": -1.05, "asymmetry": 0.05, "Vzz_axis": "at 46° to its shortest bond (to Se)", "isotope": "39K", "quadrupole_coupling_size_MHz": 1.53, "highest_NQR_line_MHz": 0.767}, "Ce": {"Vzz_1e21_V_per_m2": null}, "Np": {"Vzz_1e21_V_per_m2": null}, "Se1": {"Vzz_1e21_V_per_m2": 1.01, "asymmetry": 0.48}, "Se2": {"Vzz_1e21_V_per_m2": 1.01, "asymmetry": 0.47}}}, "structure": {"cell": {"a": 7.533, "b": 13.048, "c": 7.938, "beta": 108.44}, "sites": [["K", "2a", 0, 0, 0], ["K", "4g", 0, 0.3326, 0], ["Ce", "4h", 0, 0.1666, 0.5], ["Np", "2d", 0, 0.5, 0.5], ["Se", "4i", 0.2408, 0, 0.7131], ["Se", "8j", 0.2361, 0.3348, 0.713]], "relaxed_in": "r²SCAN+rVV10", "starting_structure": "a calculated one from the Alexandria database"}, "ground_state": {"method": "r²SCAN+rVV10", "program": "dft", "energy_above_hull_meV_per_atom": 0, "magnetic_order": "ferromagnetic", "kind_of_order_is_decided_in_this_method": false}, "notes_on_the_results": {"notes": ["In 10²¹ V/m², Vzz comes out as +3.19 (asymmetry 0.00) at Ce and +11.6 (asymmetry 0.00) at Np. That isn't given as a value, since the f shell may be partly filled, and this calculation can't be relied on for which of its orbitals are filled.", "The remaining notes are on the crystal's structure and ground state.", "The magnetic order is undecided, since the lowest states are too close to rank with confidence.", "The gap depends on the order: in r²SCAN+rVV10 and on the same k-points, another state, with opposed spins and no net moment, has a gap that is 0.05 eV wider."]}, "run_times": {"this_property": ["r²SCAN+rVV10 single point with electric field gradients (12 atoms, 108 k-points, spin-polarised): 2.2 min on 16 vCPUs (Intel Xeon)."]}}